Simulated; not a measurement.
{"material": "amorphous In₃₆Zn₃₆Ge₂₈ oxide", "family": "amorphous oxide semiconductors", "design": {"base": "Zn", "second": "Ge", "second_percent": 28, "third": "In", "third_percent": 36, "fourth": null, "fourth_percent": 0}, "nominal_atomic_percent": {"Ge": 11.38, "In": 14.63, "O": 59.35, "Zn": 14.63}, "method": "One cell of this glass, which learned potentials quenched from the melt and DFT then relaxed. One cell's values scatter about the glass's. Springs kept the hot anions from pairing. So fast a quench leaves more disorder than a real glass has, and the composition may really crystallise or unmix. VASP then calculated the cells in r²SCAN+rVV10 at one k-point, without spin. A cell counts as relaxed if no force is over 0.15 eV/Å. A learned potential proposes how the ions follow a strain or a field, and directions in which it slides are pinned. That can leave one cell's modulus a fifth too high. The moduli are Voigt's averages, an upper bound. Neighbours are counted within 1.32 times the cation's usual distance to its three nearest anions, and their means are over the cations. The mean bond length averages each kind of bond's median. The formation energy is from the elements' crystals and molecules, whose runs had their own cutoff and k-meshes, with no correction. The electrons' responses are plain r²SCAN's. ε∞ is from our DFT code, by perturbation theory on a 3×3×3 mesh, with the cells as VASP had relaxed them. The ions' part of κ is VASP's, with Born charges from a finite field at one k-point. The spectrum is VASP's, of independent electrons on a 3×3×3 mesh, with the empty bands raised by HSE06's shift. Tauc's line is fitted where α is 30,000 to 200,000 per cm, and no gap is given where it ends well below the cells' lowest transitions. The index is at 633 nm, from our DFT code's ε∞, with that spectrum's dispersion.", "check_against_measurements": {"summary": "Against measurements on dense films and bulk glasses of oxides and oxynitrides, this method's mean error, and its root-mean-square error in a change, were: density 1% low and 5% (45 cases); Young's modulus 18% low and 21% (29 cases); index 1% high and 3% (34 cases); dielectric constant κ 3% low and 37% (76 cases); Tauc gap 13% low and 23% (31 cases, and 1 with no value). Over amorphous materials of all sorts, they were 1% high and 2% for 50 bond lengths, and 1% high and 13% for 53 coordination numbers. No formation energy or thermal conductivity was compared. Those cases had ε∞ from VASP's finite field at one k-point, so the index and κ with our DFT code's ε∞ haven't been compared with measurements.", "properties": {"density": {"bar": "met", "least_change_taken_as_resolved": "12%"}, "Young's modulus": {"bar": "missed, with an error in a change of 21% (23% among films), against a bar of 11% and 64% for predicting no change", "least_change_taken_as_resolved": "26%"}, "refractive index": {"bar": "missed, with an error in a change of 4.1% among films, against a bar of 3.5% and 19% for predicting no change", "least_change_taken_as_resolved": "7%"}, "dielectric constant κ": {"bar": "missed, with an error in a change of 37% (45% among films), against a bar of 15% and 90% for predicting no change", "least_change_taken_as_resolved": "57%"}, "mean bond length": {"bar": "missed, with an error in a change of 2.7% among films, against a bar of 2% and 22% for predicting no change", "least_change_taken_as_resolved": "4%"}, "mean coordination number": {"bar": "missed, with an error in a change of 13% (15% among films), against a bar of 10% and 69% for predicting no change", "least_change_taken_as_resolved": "17%"}}}, "atoms_in_the_cell": {"Ge": 11, "In": 14, "O": 57, "Zn": 14}, "density_g_per_cm3": 5.965, "youngs_modulus_gpa": 92.861, "mean_coordination": 4.872, "mean_bond_length_angstrom": 2.015, "formation_energy_ev_per_atom": -1.727, "static_dielectric_constant": 13.614, "refractive_index": 2.05, "bulk_modulus_gpa": 83.159, "shear_modulus_gpa": 35.338, "electronic_dielectric_constant": 4.027, "hse06_gap_between_levels_at_gamma_ev": 2.841, "failures": [], "structure_from_the_learned_potential": {"cubic_cell_side_angstrom": 10.607, "positions_angstrom": {"Ge": [[2.279, 2.75, 8.807], [1.79, 7.299, 8.291], [0.763, 9.217, 2.646], [10.495, 1.994, 0.443], [10.196, 0.095, 5.295], [2.673, 4.456, 2.668], [8.389, 5.632, 4.181], [6.27, 1.886, 8.563], [10.004, 2.607, 8.121], [3.791, 5.803, 5.186], [4.651, 1.295, 3.381]], "In": [[7.333, 7.545, 6.246], [4.987, 3.589, 0.054], [8.777, 10.184, 7.695], [5.404, 9.666, 1.16], [3.439, 7.233, 0.643], [1.752, 1.657, 4.186], [6.211, 4.165, 2.964], [2.54, 0.147, 0.628], [7.669, 4.999, 7.672], [2.224, 0.067, 7.503], [5.835, 10.365, 5.866], [0.055, 7.242, 5.541], [8.288, 8.926, 3.167], [5.024, 8.631, 8.565]], "O": [[10.459, 1.859, 4.963], [6.276, 1.953, 3.474], [7.28, 5.509, 5.612], [4.421, 10.43, 4.324], [9.481, 2.159, 1.862], [0.8, 3.648, 8.262], [3.892, 9.32, 10.344], [1.348, 2.952, 0.122], [9.368, 2.688, 9.815], [1.354, 8.129, 3.93], [1.427, 3.215, 2.815], [10.447, 0.96, 7.741], [2.41, 1.061, 9.37], [1.707, 6.762, 6.653], [3.696, 2.407, 4.379], [6.353, 3.673, 8.685], [6.852, 9.246, 7.326], [10.036, 9.22, 6.291], [6.627, 8.792, 4.487], [5.023, 5.493, 3.947], [10.04, 4.891, 1.235], [4.091, 9.752, 7.09], [4.334, 0.832, 1.716], [1.568, 10.522, 5.468], [1.673, 8.687, 1.071], [2.101, 5.722, 1.505], [7.365, 6.069, 2.79], [10.199, 5.505, 4.008], [4.12, 7.519, 5.281], [8.244, 3.764, 3.898], [4.16, 3.73, 2.041], [4.587, 8.083, 2.168], [8.194, 5.683, 9.679], [2.423, 5.205, 4.255], [8.368, 0.526, 5.685], [8.772, 3.278, 7.092], [0.29, 0.314, 0.357], [5.805, 1.685, 6.834], [1.811, 0.107, 2.676], [3.413, 7.059, 8.942], [9.98, 10.12, 3.598], [9.229, 8.94, 9.407], [2.698, 2.146, 7.139], [9.113, 6.673, 7.184], [3.376, 4.016, 9.312], [8.795, 7.439, 4.597], [9.935, 8.227, 1.935], [7.408, 10.296, 1.665], [7.596, 0.778, 8.986], [6.894, 3.369, 1.116], [1.401, 8.996, 8.531], [6.446, 8.57, 10.218], [4.16, 4.76, 6.536], [5.005, 5.761, 0.079], [6.069, 6.653, 7.997], [0.725, 6.526, 9.494], [5.157, 1.624, 9.866]], "Zn": [[8.509, 2.442, 5.295], [5.552, 7.351, 3.623], [4.26, 2.838, 6.28], [4.47, 5.441, 8.352], [0.026, 6.433, 2.225], [2.955, 9.019, 4.818], [8.431, 4.283, 0.376], [6.594, 6.635, 10.129], [0.948, 4.872, 10.556], [10.122, 3.708, 2.94], [7.597, 1.662, 1.966], [0.351, 9.087, 10.241], [7.895, 9.897, 10.39], [9.459, 7.016, 9.045]]}}, "structure_relaxed_by_dft": {"cubic_cell_side_angstrom": 10.563, "positions_angstrom": {"Ge": [[2.254, 2.734, 8.759], [1.819, 7.242, 8.233], [0.735, 9.192, 2.593], [10.442, 1.966, 0.45], [10.143, 0.097, 5.263], [2.694, 4.444, 2.712], [8.346, 5.62, 4.151], [6.248, 1.863, 8.523], [9.943, 2.591, 8.078], [3.703, 5.821, 5.217], [4.616, 1.328, 3.357]], "In": [[7.296, 7.516, 6.21], [4.965, 3.549, 0.067], [8.751, 10.111, 7.66], [5.381, 9.636, 1.177], [3.424, 7.204, 0.645], [1.735, 1.665, 4.183], [6.157, 4.161, 2.975], [2.54, 0.162, 0.615], [7.618, 4.983, 7.644], [2.248, 0.057, 7.433], [5.832, 10.334, 5.816], [0.069, 7.177, 5.507], [8.245, 8.887, 3.141], [5.036, 8.611, 8.542]], "O": [[10.391, 1.877, 4.941], [6.252, 1.954, 3.504], [7.207, 5.483, 5.572], [4.392, 10.407, 4.289], [9.45, 2.151, 1.88], [0.78, 3.645, 8.21], [3.884, 9.285, 10.302], [1.35, 2.909, 0.115], [9.317, 2.67, 9.778], [1.327, 8.064, 3.862], [1.441, 3.195, 2.793], [10.404, 0.945, 7.689], [2.376, 1.032, 9.306], [1.742, 6.662, 6.598], [3.669, 2.438, 4.37], [6.3, 3.658, 8.658], [6.833, 9.209, 7.298], [9.991, 9.154, 6.24], [6.585, 8.761, 4.457], [4.88, 5.46, 3.901], [10.021, 4.892, 1.251], [4.128, 9.749, 7.076], [4.327, 0.868, 1.687], [1.553, 10.471, 5.416], [1.669, 8.634, 1.048], [2.111, 5.708, 1.541], [7.278, 6.077, 2.78], [10.162, 5.473, 4.019], [4.088, 7.53, 5.262], [8.187, 3.761, 3.858], [4.149, 3.672, 2.043], [4.516, 8.08, 2.196], [8.172, 5.644, 9.64], [2.34, 5.176, 4.296], [8.304, 0.509, 5.642], [8.7, 3.26, 7.053], [0.263, 0.275, 0.376], [5.806, 1.697, 6.78], [1.827, 0.103, 2.664], [3.434, 7.032, 8.908], [9.934, 10.09, 3.56], [9.198, 8.884, 9.362], [2.684, 2.15, 7.084], [9.092, 6.617, 7.134], [3.344, 4.0, 9.301], [8.753, 7.412, 4.567], [9.869, 8.179, 1.904], [7.378, 10.272, 1.677], [7.586, 0.767, 8.949], [6.858, 3.362, 1.127], [1.403, 8.938, 8.432], [6.437, 8.539, 10.22], [4.155, 4.771, 6.542], [4.989, 5.728, 0.107], [6.069, 6.637, 7.97], [0.758, 6.49, 9.457], [5.118, 1.582, 9.816]], "Zn": [[8.427, 2.431, 5.258], [5.519, 7.299, 3.604], [4.259, 2.858, 6.256], [4.49, 5.406, 8.368], [0.14, 6.42, 2.249], [2.949, 9.006, 4.66], [8.408, 4.277, 0.413], [6.588, 6.61, 10.134], [0.968, 4.84, 10.527], [10.103, 3.696, 2.957], [7.57, 1.673, 1.986], [0.377, 9.024, 10.158], [7.903, 9.858, 10.381], [9.444, 6.96, 9.005]]}}, "run_times": ["r²SCAN response to a field in our DFT code, 4 runs (96 atoms): 26 to 30 s each on one H100."]}